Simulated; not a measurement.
{"formula": "RhSb2", "space_group": "P2_1/c", "property": "point defect", "of": {"defect": "Sb vacancy", "site": ["Sb", "4e", 0.349, 0.6357, 0.1274]}, "method": {"name": "HSE06 supercell at one k-point, with the atoms held where r²SCAN left them after a search in PBEsol, and corrected for its size", "program": "VASP 6.6.1, with our DFT code for the band gap and the permittivities, and pydefect 0.10.1 for the correction", "known_error": "This sort of defect wasn't checked systematically, but donors' levels deeper than 0.1 eV were 0.3 eV from measured ones on average, and anion vacancies' 0.5 eV; those tests had no host whose gap r²SCAN closes."}, "notes": ["This method has missed carriers that trap themselves on low-spin Co in its oxides, so it may miss one on Rh here, and a level near a band edge may in truth be deeper."], "caution": "Some of these results are doubtful; see the notes after them.", "structure": {"cell": {"a": 6.661, "b": 6.606, "c": 6.738, "beta": 116.21}, "sites": [["Rh", "4e", 0.2288, -0.0001, 0.2133], ["Sb", "4e", 0.1552, 0.1378, 0.8252], ["Sb", "4e", 0.349, 0.6357, 0.1274]], "relaxed_in": "r²SCAN", "starting_structure": "a measured one from the Crystallography Open Database"}, "values": {"host_band_gap_eV": 0.12, "stable_charges": [0], "further_charges_may_be_stable": true, "transition_levels": []}, "ground_state": {"method": "r²SCAN", "program": "our DFT code", "energy_above_hull_meV_per_atom": 0, "magnetic_order": "none"}, "notes_on_the_results": {"notes": ["Charges from +3 to −3 were calculated, in a supercell of 48 atoms whose images lie 9.7 Å apart. There, at one mean-value k-point, away from Γ, VASP relaxed 20 defect structures with PBEsol, and then, with r²SCAN, the best at each charge that the defect held. A relaxation stops, often at its first step in the second functional, once it is predicted to gain under 4 meV more in the first or 8 meV in the second, and that gain is counted. One that runs out of steps may have up to 50 meV left. The size correction (after Kumagai and Oba) uses a static permittivity of 32 to 35 by axis, from our DFT code's perturbation theory with r²SCAN. That functional gives this crystal a direct gap of only 0.18 eV, so the permittivity is a rough one, from a coarse k-mesh that avoids the points of high symmetry. Of two sites it is on the one that is lowest at a charge of +1, by 0.08 eV in PBEsol. Its other charges were started only there, and on another site its levels may differ.", "VASP then ran HSE06 on four of the defect's structures and on the perfect cell, with the atoms held. Those are the states that were stable in r²SCAN or might become so, and the hybrid hasn't tested any other charge. The valence-band top is the perfect cell's highest level, moved by r²SCAN's step from its k-point to the true top, and the gap of 0.1 eV is HSE06's by our DFT code. Spin–orbit coupling is left out, and may narrow that gap by up to a few tenths of an eV.", "The defect is neutral at every Fermi level, with no level found in the gap. No positive state was found to be stable in the gap (though +1 misses by under 0.01 eV). No negative state was found to be stable in the gap (though the crossing (0/−1) lies only 0.01 eV inside the conduction band).", "Counting from the valence-band top, the study from r²SCAN's energies, in the same gap, has (0/−1) at 0.01 eV.", "At a charge of 0, with one unpaired electron and 47% of the atoms' spin on two Rh, its 3 nearest Rh (at first 2.69 Å away) move about 0.1 Å outwards, and its nearest Sb (at first 2.87 Å away) moves about 0.25 Å inwards.", "In our runs such a defect very seldom keeps an odd electron at every Fermi level, so another stable charge and its level may well have been missed.", "The remaining notes are on the crystal's structure and ground state.", "In r²SCAN, a gap as narrow as this crystal's is often half the real one, or less."]}, "run_times": {"this_property": ["Our DFT code, r²SCAN single point, 2 runs (12 atoms): 11 s (32 k-points) and 26 s (144 k-points) on 4 vCPUs (AMD EPYC).", "Our DFT code, r²SCAN single point with band energies, 2 runs (12 atoms, 96 k-points): 9 s (bands at 56 k-points) and 18 s (bands at 155 k-points) on 16 vCPUs (AMD EPYC).", "Our DFT code, r²SCAN single point with band energies, 3 runs (12 atoms): from 13 s (72 k-points, bands at 4 k-points) to 20 s (96 k-points, bands at 20 k-points) on 4 vCPUs (AMD EPYC), summing to 51 s.", "Our DFT code, HSE06 single point with band energies, 3 runs (12 atoms, 64 k-points): from 4.1 min (bands at 5 k-points) to 5.5 min (bands at 7 k-points) on 16 vCPUs (AMD EPYC), summing to 14 min.", "Our DFT code, r²SCAN DFPT permittivity and Born charges with their ground state (12 atoms, 36 k-points): 4.1 min on 16 vCPUs (AMD EPYC).", "Our DFT code, r²SCAN DFPT Γ-point phonons with their ground state (12 atoms, 36 k-points): 15 min on 16 vCPUs (AMD EPYC).", "pydefect, finite-size charge corrections, 26 runs: 2 to 3 s each on 4 vCPUs, summing to 60 s.", "Its runs, timed or not, include those on the perfect crystal, and the semilocal search for the defect's structures."]}}